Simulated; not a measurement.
{"formula": "Sc2WCo5B2", "space_group": "P4/mbm", "property": "orbital make-up of the electronic states", "method": {"name": "r²SCAN, with Löwdin's projections of the states", "program": "our DFT code", "known_error": "In our tests on 61 crystals, our DFT code and VASP agreed within 0.05 eV on a centre and 1 point on a share nine times in ten, but another choice of orbitals often changes a share by 10 to 60% of itself, and typically moves a centre by 0.1 eV, or by 0.3 for an early metal's d and 0.7 for a metal's p."}, "notes": ["Our DFT code projects the states on free atoms' orbitals, made orthogonal by Löwdin's method, and our own script averages over energy, so counts and shares are approximate.", "A shell's centre is the mean energy of the middle 80% of its filled states, over all its element's atoms, and its marks are the means around their 10% and 90% points. Its count includes its share of the bonds, so a formally empty shell has one too.", "Energies are from the Fermi level, and states are counted down to −12 eV, or −17 for Sc 3d, W 5d and B 2p. A shell may have gaps between its marks, so its centre is a mean and needn't be a level. Weight in a distant band can pull a mark far out, and the centre too.", "Densities of states are of both spins, and are converged to about 5%, except beside narrow peaks and in dips. Those at the Fermi level are averaged over about 0.1 eV, so beside a steep edge they take in its tail.", "The rest of the states lies in shells that aren't named, such as most elements' outer s, or in no orbital, as between the atoms. Most metals' empty p shells aren't projected on, so their neighbours' counts and shares take in part of that weight.", "The d shell of Sc is wide enough to take in part of the neighbours' states, so its weight in the filled states and at the Fermi level can be too high.", "These states are calculated without spin–orbit coupling, which would split W 5d.", "The remaining notes are on the crystal's structure and ground state.", "r²SCAN puts the magnetic metals Cr, Fe and Co too low in energy beside many of their compounds, so one that has been made can seem unstable, most of all where that element is among its competing phases.", "r²SCAN can give a metal moments that are too large, or that the real one lacks, and can choose the wrong order."], "caution": "The crystal's structure or ground state is in some doubt; see the notes after the results.", "structure": {"cell": {"a": 8.886, "c": 2.917}, "sites": [["Sc", "4g", 0.1766, 0.6766, 0], ["W", "2a", 0, 0, 0], ["Co", "2c", 0, 0.5, 0.5], ["Co", "8j", 0.0675, 0.2242, 0.5], ["B", "4g", 0.3822, 0.8822, 0]], "relaxed_in": "r²SCAN", "starting_structure": "a calculated one from the Alexandria database"}, "values": {"filled_shells": {"Sc 3d": {"electrons_per_atom": 1.9, "centre_eV": -2.52, "lower_mark_eV": -5.8, "upper_mark_eV": -0.7}, "W 5d": {"electrons_per_atom": 5.0, "centre_eV": -3.02, "lower_mark_eV": -4.8, "upper_mark_eV": -0.8}, "Co 3d": {"electrons_per_atom": 7.8, "centre_eV": -2.31, "lower_mark_eV": -4.3, "upper_mark_eV": -0.9}, "B 2p": {"electrons_per_atom": 2.8, "centre_eV": -4.15, "lower_mark_eV": -6.4, "upper_mark_eV": -1.4}}, "states_at_the_fermi_level_per_eV_per_atom": 0.34, "mean_states_per_eV_per_atom_in_ranges_from_the_fermi_level": {"−1.5 to 0 eV": 0.95, "−0.3 to 0 eV": 0.35, "0 to 0.3 eV": 0.34, "0 to 1.5 eV": 0.66}, "shares_at_the_fermi_level_percent": {"Co 3d": 44, "W 5d": 19, "Sc 3d": 12, "B 2p": 9, "the rest": 15}, "states_at_the_fermi_level_per_eV_per_atom_of_its_element": {"Sc 3d": 0.2, "W 5d": 0.65, "Co 3d": 0.29, "B 2p": 0.16}}, "ground_state": {"method": "r²SCAN", "program": "our DFT code", "energy_above_hull_meV_per_atom": 27, "magnetic_order": "ferromagnetic", "kind_of_order_is_decided_in_this_method": false}, "notes_on_the_results": {"notes": ["Within 1.5 eV of the Fermi level the density of states, per eV and atom and averaged over about 0.1 eV, is highest (1.87) at −1.40 eV. Within 1.5 eV of the Fermi level it is lowest (0.33) at +0.25 eV.", "The remaining notes are on the crystal's structure and ground state.", "The magnetic order is undecided, since the lowest states are too close to rank with confidence."]}, "run_times": {"this_property": ["Our DFT code, r²SCAN single point with density of states (20 atoms, 192 k-points, 1,408-point k-mesh for the density of states, spin-polarised): 3.5 min on 16 vCPUs (Intel Xeon)."]}}